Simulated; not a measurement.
{"film": "amorphous InGaZnO₄", "defect": "an oxygen vacancy", "method": "Plane-wave PAW DFT in VASP 6.6.1, with the potentials In_d, Ga_d_GW, Zn, O and H, at 450 eV, in a periodic amorphous cell of about 72 metal atoms, made self-consistent at the one k-point (¼, ¼, ¼). Each run begins with a rough one in PBEsol, which in a charged cell gives a BRMIX warning, as it starts from neutral atoms. Every run is a single point at a structure that r²SCAN relaxed in our DFT code, in a cell that a learned potential had quenched. A defect's structure is a minimum from a search about one site. It needn't be the lowest there, nor its charge the stable one. The cell has one defect for about 100 O, and a uniform background cancels any charge. Its O are matched to the perfect film's by the least movement, which also names any vacant site, and a distance from the defect is from the nearest of that site and its H. r²SCAN and LAK are meta-GGAs, and HSE06 is a screened hybrid. A quadrupole coupling, as NMR sees it, is C_Q = eQV_zz/h, where V_zz is the largest principal value in size of the electric field gradient at the nucleus, with the atoms at rest and no spin. η is that tensor's asymmetry, from 0 to 1, and near 1 the sign of C_Q means little. Q is 2.85783 for ²H, −25.58 for ¹⁷O, 772 for ¹¹⁵In, 107 for ⁷¹Ga and 122 for ⁶⁷Zn, in mb (Pyykkö, Mol. Phys. 116, 1328, 2018), the last good to 8%. The cores are frozen, so their polarisation is left out. The atoms described are any H, any hydroxyl's O, the nearest metal to any H on metal and, where electrons are trapped, the nearby metal or pair of metals whose spheres gain most s electrons in r²SCAN. Beside an H, those must also match the metals that hold the electrons in our DFT code. If that leaves no O or no metal, the most changed one is added, which is that within 4 Å whose 1s level the defect moves most, up or down. In, Ga and Zn count as bonded to O within 2.65, 2.35 and 2.5 Å, and to H within 2.45, 2.2 and 2.25, and H to O within 1.3.", "film's_making": "The film is modelled by 8 cubic, periodic and stoichiometric cells of 168 atoms, with no surface and no hydrogen of their own. A learned potential cooled each from a melt, at 10 K/ps from 1,900 to 700 K, at no pressure. r²SCAN relaxed the cells to zero pressure, though a cube keeps a shear stress of about 1 GPa, and aged them: it put a vacancy (neutral, and +2) or a proton at each O, or a hydride beside each metal atom, relaxed, undid that and relaxed again, and kept any form that was over 0.04 eV lower with no O–O or metal–metal bond. A wider search can still find lower ones. A sputtered or ALD film isn't made so, and its structure may differ.", "known_errors": "Against PySCF's r²SCAN with all electrons in 11 small molecules, the gradients at In, Ga and Zn were on average 10 to 12% too small with the usual potentials, and 2 to 4% with semicore ones, which free the next s and p shells. With either they were about 4% too small at O, and 3% too large at H. In four cells of amorphous InGaZnO₄, semicore potentials raised In's by 10%, Ga's by 9% and Zn's by 4%. No value here is corrected for that. In five defects' cells with the usual potentials, a cutoff of 600 eV or four k-points moved an element's in r²SCAN by under 1% on average. No larger cell was tried, and no second code has repeated a film.", "lab_check": "Against seven measured couplings of Zn, Ga and O in crystalline oxides and hydroxides, r²SCAN's median miss was 20%, which misses our bar of 15%, LAK's 20% and HSE06's 18%. r²SCAN's were 20 to 26% too small at three Ga, 43% at the one Zn, and up to 17% too large at three O. With semicore potentials, which we tried afterwards, its median miss was 18%. We found none at In or H, or in a film.", "series": "Quadrupole couplings: oxygen vacancies in amorphous InGaZnO₄", "cell": {"name": "cell 7, site 114", "atoms_with_no_defect": "In24 Ga24 Zn24 O96", "side_Å": 12.85, "film's_density_g/cm³": 5.84}, "charge": "0", "metals_about_the_vacant_site_in_the_perfect_film": "InGaZn2", "atoms_within_4_Å_of_the_defect_or_described_below,_by_their_numbers_in_this_cell,_xyz_in_Å": "the vacant site: 0.00 0.00 0.00; In 20: -0.98 1.08 -0.82; Zn 53: 0.54 1.25 1.33; Zn 55: 1.93 -0.77 -0.47; Ga 31: -2.04 -1.50 0.77; O 129: -2.67 -0.44 -0.55; O 113: 0.72 -2.05 -1.73; O 140: -1.33 -0.86 2.31; O 164: 2.62 0.45 0.93; O 98: 2.16 0.57 -2.02; O 85: -1.36 0.10 -2.76; O 163: 1.21 2.97 0.46; O 99: -1.34 -3.03 -0.05; In 21: 0.61 -0.54 -3.22; O 119: -0.15 2.59 -2.18; O 92: 0.96 0.57 3.20; O 78: -2.52 2.27 0.20; O 128: -0.77 2.38 2.51; In 0: 0.52 -1.57 3.25; In 18: 3.00 2.07 -0.40; Ga 38: -0.48 -3.51 -1.57; Zn 71: -3.90 0.89 0.14", "about_this_form": ["In r²SCAN this form's highest filled level lies 0.3 to 0.7 eV under the conduction edge. ", "The perfect film here is a lower form of the cell, to which the search for this defect led."], "nuclei": [{"nucleus": "¹⁷O of atom 113", "is": "the most changed O within 4 Å", "neighbours_(and_how_many_O_each_metal_has)": "Ga at 1.89 Å (4 O), In at 2.12 Å (6 O), Zn at 2.17 Å (4 O), In at 2.19 Å (5 O)", "from_the_defect_Å": 2.78, "in_the_perfect_film": "Ga at 1.87 Å (4 O), In at 2.09 Å (6 O), In at 2.13 Å (5 O), Zn at 2.31 Å (5 O)", "moved_from_there_Å": 0.16, "in_the_perfect_film_in_r²SCAN": {"C_Q_MHz": -2.71, "η": 0.53}, "C_Q_MHz": {"r²SCAN": -2.86, "LAK": -2.76, "HSE06": -2.87}, "η": {"r²SCAN": 0.24, "LAK": 0.26, "HSE06": 0.22}}, {"nucleus": "¹¹⁵In of atom 20", "is": "a metal with a share of the trapped electrons", "neighbours": "O at 2.20, 2.20, 2.21 and 2.29 Å; nearest metal Zn at 2.64 Å", "from_the_defect_Å": 1.67, "in_the_perfect_film": "O at 2.09, 2.11, 2.16, 2.23, 2.28 and 2.36 Å; nearest metal Ga at 2.97 Å", "moved_from_there_Å": 0.62, "s_electrons_gained_in_r²SCAN": 0.14, "in_the_perfect_film_in_r²SCAN": {"C_Q_MHz": 241, "η": 0.53}, "C_Q_MHz": {"r²SCAN": -154, "LAK": -168, "HSE06": -169}, "η": {"r²SCAN": 0.52, "LAK": 0.46, "HSE06": 0.49}}, {"nucleus": "⁶⁷Zn of atom 53", "is": "a metal with a share of the trapped electrons", "neighbours": "O at 2.03, 2.04, 2.09 and 2.26 Å; nearest metal In at 2.64 Å", "from_the_defect_Å": 1.91, "in_the_perfect_film": "O at 2.00, 2.02, 2.03, 2.04 and 2.19 Å; nearest metal Ga at 2.83 Å", "moved_from_there_Å": 0.13, "s_electrons_gained_in_r²SCAN": 0.05, "in_the_perfect_film_in_r²SCAN": {"C_Q_MHz": 12.7, "η": 0.35}, "C_Q_MHz": {"r²SCAN": -12.8, "LAK": -13.1, "HSE06": -13.0}, "η": {"r²SCAN": 0.74, "LAK": 0.66, "HSE06": 0.64}}], "other_atoms_within_4_Å": {"columns": "the atom (and its neighbours), its distance from the defect in Å, C_Q in MHz in the perfect film in r²SCAN, the same here in r²SCAN, LAK and HSE06, and η here in r²SCAN", "rows": ["Zn 55 (4 O, was 5 O) 2.13 21.3 15.5 15.9 16.0 0.75", "Ga 31 (4 O) 2.65 -19.2 22.6 22.8 23.5 0.97", "O 129 (InGaZn2) 2.76 -3.07 -3.52 -3.41 -3.63 0.49", "O 140 (InGaZn) 2.80 5.44 5.28 5.01 5.49 0.42", "O 164 (In2Zn2) 2.82 3.02 3.76 3.57 3.90 0.19", "O 98 (In2GaZn2) 3.01 1.37 1.29 1.19 1.40 0.55", "O 85 (In2GaZn) 3.08 2.73 -2.11 -2.03 -2.13 0.93", "O 163 (In3Zn) 3.24 -2.05 -2.04 -1.96 -2.14 0.64", "O 99 (Ga3) 3.32 5.39 4.98 4.61 5.20 0.73", "In 21 (6 O) 3.32 -124 128 125 132 0.76", "O 119 (In2GaZn) 3.39 3.70 2.69 2.55 2.85 0.64", "O 92 (In2GaZn) 3.39 -2.96 -2.75 -2.64 -2.89 0.42", "O 78 (InGaZn) 3.40 -4.47 3.75 3.54 3.94 0.97", "O 128 (Ga2Zn) 3.54 3.75 3.27 3.00 3.44 0.59", "In 0 (5 O) 3.65 184 172 169 182 0.76", "In 18 (6 O) 3.67 231 211 210 222 0.51", "Ga 38 (4 O) 3.87 24.6 24.7 24.6 25.8 0.36", "Zn 71 (4 O) 4.00 15.1 16.1 16.3 16.2 0.33"]}, "run_times": ["r²SCAN ground state, with core levels and field gradients, in VASP, 2 runs (167 to 168 atoms): 713 to 782 s each on 16 vCPUs (AMD EPYC).", "LAK ground state, with core levels and field gradients, in VASP (167 atoms): 990 s on 16 vCPUs (AMD EPYC).", "HSE06 ground state, with core levels and field gradients, in VASP (167 atoms): 1,928 s on 16 vCPUs (Intel Xeon)."]}